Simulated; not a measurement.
{"molecule": "Ir(NMe2)2", "what": "The cross section and rate for the ionisation of bis(dimethylamido)iridium by electrons, with its polarisability, in the gas", "formula": "C4H12IrN2", "ligands": {"NMe2": "dimethylamido"}, "about": "Each species is calculated as one molecule in vacuum, in its lowest form found. Molecules are chosen to fill series, and some have never been made.", "series": ["The ions of M(NMe2)2, in the gas", "The ions of IrX2, in the gas", "The ions of Ir(NMe2)ₙ, in the gas"], "method": {"structure": "The lowest form found of the neutral, a doublet, from starts that the learned potential OrbMol-v2 proposed. It was relaxed in ωB97X-D3(BJ), in PySCF.", "cross_section": "The binary-encounter-Bethe (BEB) model of Kim and Rudd (Phys. Rev. A 50, 3954), a formula with no fitted constant, on the binding and kinetic energies of Hartree–Fock orbitals from PySCF 2.15.1. Those are in def2-TZVP. The level with the largest share (100%) of the orbital that ωB97X-D3(BJ)'s ion lacks is moved to ωB97M-V's vertical ionisation energy, as is any that lies above that, and the others keep Hartree–Fock's energies, which are often too deep. The rates depend strongly on those levels, so they're rougher than the peak. It's the total over all the ions that a collision gives, but leaves out excitation followed by autoionisation. Orbitals of like energies are listed together. Atoms beyond Ne have that basis uncontracted, and SBKJC core potentials, after Huo and Kim (Chem. Phys. Lett. 319, 576). Ionisation from those cores is left out.", "on_G₀W₀'s_levels": "The same sum, on ωB97X-D3(BJ)'s orbitals in that basis, with their binding energies from PySCF's G₀W₀ (density-fitted, by analytic continuation), and with no level moved. Each estimates a band of the photoelectron spectrum, without spin–orbit coupling, though beyond about 20 eV a real band often breaks up into satellites. Levels that DFT puts deeper than 40 eV only keep DFT's energies, and are marked so. A level's make-up is Löwdin's, in the free atoms' orbitals. Each spin has levels of its own, which only roughly stand for the ion's multiplets.", "dipole_and_polarisability": "ωB97M-V without its VV10 term, in PySCF, with all electrons in x2c-TZVPPall and diffuse functions. The polarisability is the electronic part alone, from the dipole in small static fields."}, "checks_against_measurements": ["On 1 measured peak cross section of a transition metal's compound, BEB on Hartree–Fock's levels is off by 0.30 Å² (2.0%), but that is too few to judge. BEB on G₀W₀'s levels is off by 9.7%.", "The rates, and the cross sections away from the peak, aren't checked.", "On 23 measured first photoelectron bands of transition metals' compounds (mostly closed shells), G₀W₀ is off by a mean of 0.25 eV (2.6%) and at most 0.7 eV, which passes the limit of 5% that was set beforehand. Their deeper levels aren't checked.", "On 16 measured polarisabilities (of hydrides, halides, three metallocenes and OsO4), ωB97M-V is off by a mean of 0.31 Å³ (3.6%), which passes the limit of 6% that was set beforehand, as do its trends. It had no case like this one, so this counts as unchecked."], "doubts": ["Some of these results are doubtful; see the notes after them."], "vertical_ionisation_energy_eV": {"ωB97M-V": 7.37, "PBE0-D3(BJ)": 7.15, "r²SCAN-D4": 7.12, "B2GP-PLYP-D3(BJ)": 7.63, "CCSD(T)": 7.48}, "Hartree–Fock_orbitals_[binding_eV,kinetic_eV,electrons]": [[8.3, 38.6, 1], [8.9, 35.0, 1], [9.0, 44.5, 1], [9.3, 41.1, 1], [10.2, 62.3, 1], [10.3, 59.1, 1, "moved to the ionisation energy"], [10.8, 40.3, 2], [10.8, 61.7, 1], [11.0, 58.7, 1], [11.6, 58.7, 1], [12.0, 46.7, 2], [13.9, 33.1, 4], [14.5, 35.9, 2], [14.6, 27.5, 4], [16.2, 34.7, 2], [16.7, 25.9, 3], [16.7, 35.8, 2], [16.9, 28.3, 3], [18.0, 34.5, 2], [22.3, 40.9, 2], [23.1, 40.0, 2], [25.8, 37.0, 4], [32.1, 47.6, 3], [32.6, 47.9, 1], [65.3, 60.5, 3], [67.0, 60.1, 3], [113.7, 45.8, 2], [306.0, 436.0, 8], [423.4, 602.0, 4]], "BEB_cross_section_Å²": {"8 eV": 0.0545, "10 eV": 0.601, "12 eV": 1.67, "15 eV": 3.79, "20 eV": 8.32, "30 eV": 15.0, "50 eV": 20.6, "70 eV": 21.8, "100 eV": 21.3, "200 eV": 17.1, "500 eV": 10.1, "1000 eV": 6.14}, "its_peak": {"eV": 75, "Å²": 21.9}, "BEB_rate_coefficient_for_Maxwellian_electrons_m³_per_s": {"kT = 2 eV": {"value": 8.9e-16, "with_the_methods'_highest_and_lowest_ionisation_energies": [8.5e-16, 9.3e-16]}, "kT = 3 eV": {"value": 5.8e-15, "with_the_methods'_highest_and_lowest_ionisation_energies": [5.6e-15, 5.9e-15]}, "kT = 5 eV": {"value": 3.2e-14, "with_the_methods'_highest_and_lowest_ionisation_energies": [3.2e-14, 3.3e-14]}, "kT = 10 eV": {"value": 1.6e-13, "with_the_methods'_highest_and_lowest_ionisation_energies": [1.6e-13, 1.6e-13]}}, "on_G₀W₀'s_levels": {"G₀W₀_levels_[binding_eV,kinetic_eV,electrons,make-up]": [[7.4, 40.3, 1, "57% Ir 5d, 36% Ir 6s"], [7.8, 36.1, 1, "42% Ir 6s, 34% Ir 5d"], [7.9, 59.0, 2, "94% Ir 5d"], [8.2, 41.0, 2, "68% N 2p"], [8.4, 59.2, 2, "94% Ir 5d"], [9.0, 57.1, 1, "95% Ir 5d"], [10.0, 42.6, 1, "40% N 2p, 36% Ir 5d"], [10.2, 43.3, 1, "39% Ir 5d, 37% N 2p"], [10.9, 48.6, 2, "56% N 2p"], [13.1, 34.2, 5, "50% C 2p, 33% H 1s"], [13.4, 37.2, 1, "40% C 2p, 26% H 1s"], [13.8, 28.2, 4, "59% C 2p, 38% H 1s"], [15.1, 36.1, 4, "44% C 2p, 30% N 2p"], [15.5, 27.3, 5, "51% C 2p, 25% H 1s"], [15.6, 29.2, 1, "51% C 2p, 25% H 1s"], [16.3, 34.6, 2, "36% C 2p, 31% N 2p"], [19.9, 41.9, 2, "31% H 1s, 23% C 2p"], [20.4, 41.1, 2, "28% H 1s, 24% C 2s"], [22.8, 38.3, 4, "48% C 2s, 31% H 1s"], [27.4, 48.5, 4, "45% N 2s, 26% C 2s"], [58.5, 61.1, 3, "100% Ir 5p", "DFT's"], [59.3, 60.4, 3, "98% Ir 5p", "DFT's"], [102.1, 46.8, 2, "98% Ir 5s", "DFT's"], [280.1, 435.5, 8, "99% C 1s", "DFT's"], [392.5, 601.4, 4, "100% N 1s", "DFT's"]], "BEB_cross_section_Å²": {"8 eV": 0.106, "10 eV": 1.49, "12 eV": 3.24, "15 eV": 6.11, "20 eV": 11.7, "30 eV": 19.3, "50 eV": 25.1, "70 eV": 26.1, "100 eV": 25.1, "200 eV": 19.8, "500 eV": 11.6, "1000 eV": 6.99}, "its_peak": {"eV": 70, "Å²": 26.1}, "BEB_rate_coefficient_for_Maxwellian_electrons_m³_per_s": {"kT = 2 eV": 1.7e-15, "kT = 3 eV": 9.7e-15, "kT = 5 eV": 4.8e-14, "kT = 10 eV": 2.1e-13}, "agreement": "Its first level, at 7.39 eV, is 1% below ωB97M-V's vertical ionisation energy without its spin–orbit shift. Its peak is 19% above that on Hartree–Fock's levels, and its rate at kT = 3 eV is 69% above theirs."}, "in_ωB97M-V": {"dipole_moment_D": 0.16, "mean_polarisability_Å³": 19.1}, "atoms_in_ωB97X-D3(BJ)_Å": "Ir 0.000 0.000 0.000; C -1.444 1.264 2.250; N -1.437 0.276 1.182; C -2.668 -0.499 1.172; H -1.555 0.778 3.237; H -2.285 1.971 2.124; H -0.505 1.837 2.247; H -3.544 0.158 1.015; H -2.810 -1.028 2.133; H -2.644 -1.244 0.364; C 1.497 -1.370 -2.149; N 1.464 -0.328 -1.134; C 2.725 0.397 -1.081; H 1.676 -0.937 -3.150; H 2.306 -2.095 -1.944; H 0.541 -1.912 -2.171; H 2.686 1.175 -0.306; H 3.563 -0.286 -0.851; H 2.940 0.881 -2.051", "notes_on_the_results": {"doubts": ["In ωB97M-V, Ir(NMe2)2⁺ at the neutral's structure is a mixture of spins (⟨S²⟩ is 2.27, against 2.00 for a pure triplet), and no energy is corrected for that."]}, "run_times": ["ωB97X-D3(BJ) relaxations of a neutral species, with its vibrations, and its single points in four functionals and with spin–orbit coupling, and its ions at that structure, its Hartree–Fock orbitals and its dipole in small fields, in PySCF (19 atoms): 3,799 s on 8 vCPUs (Intel Xeon).", "ωB97X-D3(BJ) single points of a neutral and its cation, with the neutral's Hartree–Fock orbitals and G0W0 levels, in PySCF (19 atoms): 337 s on 8 vCPUs (AMD EPYC)."]}